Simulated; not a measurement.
{"formula": "Ba3GaAlGe2", "space_group": "Imm2", "property": "relaxed structure and formation energy", "method": {"name": "r²SCAN", "program": "dft", "known_error": "On alloys and other crystals with few anions or none in our tests, it missed measured formation enthalpies by 0.05 eV per atom and volumes by 1.5% on average. Its competing phases and elements may have used any of our builds. Put on one zero, their energies agreed within 0.13 meV per atom in nine of ten, but about one magnetic run in fifty ended in another state."}, "notes": ["A learned potential took the relaxation's first steps, and DFT finished it. No distortion of lower symmetry was looked for, except any that an order of spins or orbitals brings, so the crystal may be unstable against one.", "The hull is built from a list of measured and predicted phases of these elements, in the same method. Most of those were relaxed by a learned potential and then loosely by DFT, which in a few left the potential's cell as it was.", "The states at the Fermi level are averaged over about 0.1 eV.", "A label such as Ba1 counts that element's sites, in the structure's order.", "Our list of phases has no other structure of this formula, so none was compared."], "values": {"formation_energy_eV_per_atom": -0.637, "energy_above_hull_meV_per_atom": 0, "cohesive_energy_eV_per_atom": 3.54, "band_gap_eV": 0.0, "states_at_fermi_level_per_eV_per_atom": 0.35, "unenhanced_sommerfeld_coefficient_mJ_per_K2_per_mol_of_atoms": 0.83, "density_g_per_cm3": 4.9, "volume_Å3_per_atom": 31.63, "magnetic_order": "none", "dimensions_of_bonding": 3, "is_polar": true, "nearest_neighbours_Å": {"Ga–Al": 2.51, "Al–Ge": 2.58, "Ga–Ge": 2.6, "Ba–Ga": 3.49, "Ba–Ge": 3.49}, "neighbours": {"Ba1": "5 Ge (4 at 3.49 and 1 at 3.67 Å), 2 Ga at 3.49 Å and 8 Ba (2 at 4.18, 4 at 4.29 and 2 at 4.34 Å)", "Ba2": "5 Ge (4 at 3.51 and 1 at 3.60 Å), 2 Al at 3.51 Å and 8 Ba (6 at 4.29 and 2 at 4.34 Å)", "Ba3": "4 Ga at 3.57 Å, 4 Al at 3.60 Å, 4 Ge (2 at 3.68 and 2 at 3.73 Å) and 6 Ba (2 at 4.18, 2 at 4.29 and 2 at 4.34 Å)", "Ga": "1 Al at 2.51 Å, 2 Ge at 2.60 Å and 6 Ba (2 at 3.49 and 4 at 3.57 Å)", "Al": "1 Ga at 2.51 Å, 2 Ge at 2.58 Å and 6 Ba (2 at 3.51 and 4 at 3.60 Å)", "Ge1": "2 Ga at 2.60 Å (113° apart) and 7 Ba (4 at 3.49, 1 at 3.60 and 2 at 3.68 Å)", "Ge2": "2 Al at 2.58 Å (114° apart) and 7 Ba (4 at 3.51, 1 at 3.67 and 2 at 3.73 Å)"}, "lowest_mixture_of_other_formulas": [{"formula": "Ba3Al2Ge2", "space_group": "Immm", "share_of_atoms": 0.5, "formation_energy_eV_per_atom": -0.586, "structure_is_from": "the Materials Project"}, {"formula": "Ba3Ga2Ge2", "space_group": "Immm", "share_of_atoms": 0.5, "formation_energy_eV_per_atom": -0.68, "structure_is_by_analogy": true}], "energy_above_that_mixture_meV_per_atom": -4}, "structure": {"cell": {"a": 4.34, "b": 5.131, "c": 19.885}, "sites": [["Ba", "2a", 0, 0, 0], ["Ba", "2a", 0, 0, 0.3659], ["Ba", "2b", 0, 0.5, 0.6796], ["Ga", "2b", 0, 0.5, 0.1189], ["Al", "2b", 0, 0.5, 0.2452], ["Ge", "2a", 0, 0, 0.5472], ["Ge", "2a", 0, 0, 0.8156]], "relaxed_in": "r²SCAN", "before_relaxation": {"source": "a calculated one from the Open Quantum Materials Database", "space_group": "Imm2", "cell": {"a": 4.377, "b": 5.107, "c": 20.113}, "sites": [["Ba", "2a", 0, 0, 0], ["Ba", "2a", 0, 0, 0.3653], ["Ba", "2b", 0, 0.5, 0.6823], ["Ga", "2b", 0, 0.5, 0.1196], ["Al", "2b", 0, 0.5, 0.2456], ["Ge", "2a", 0, 0, 0.548], ["Ge", "2a", 0, 0, 0.8168]]}}, "notes_on_the_results": {"notes": ["The formation energy is relative to bcc Ba, α-Ga, fcc Al and diamond Ge.", "The relaxed crystal is itself among the listed phases, one from OQMD.", "No lower state came from starting with parallel or opposed spins."]}, "run_times": {"relaxation_and_ground_state": ["The learned potential PET-MAD, first guess at the structure, which DFT may not use (7 atoms): 16 s on 4 vCPUs (AMD EPYC).", "r²SCAN single point, 9 runs (7 atoms): from 8 s (200 k-points, light settings) to 28 s (480 k-points) on 4 vCPUs (AMD EPYC), summing to 2.8 min.", "r²SCAN single point, 4 runs (14 atoms, spin-polarised, light settings): from 14 s (98 k-points) to 24 s (100 k-points) on 16 vCPUs (AMD EPYC), summing to 78 s.", "r²SCAN relaxation (7 atoms, 240 k-points, 5 steps): 12 s on 16 vCPUs (AMD EPYC).", "r²SCAN single point with band energies (7 atoms, 200 k-points, bands at 220 k-points): 19 s on 16 vCPUs (AMD EPYC).", "Together these used 41 vCPU-minutes."]}}